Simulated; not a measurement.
{"formula": "RuSi4P4", "space_group": "P1", "property": "surface energy and band edges", "of": {"face": "(1 1 -1)", "terminations": ["P, with 2 P at 0.12 Å beneath it as cut", "Si, with 2 Si at 0.24 Å beneath it as cut"]}, "method": {"name": "r²SCAN on a slab", "program": "dft"}, "notes": ["The cut breaks 5.8 Si–P (2.26 to 2.31 Å), 1.9 Ru–P (2.46 Å) and 1.9 Ru–Si (2.37 Å) bonds per nm², for the two new faces together.", "The slab's two sides differ, so its energy and stress are their means, and any pair of numbers is in the order of the terminations.", "The slab is bare and stoichiometric. A learned potential (PET-OMat) chose its cut.", "The remaining notes are on the crystal's structure and ground state.", "The gap in r²SCAN is typically 20 to 30% too narrow, by our tests."], "caution": "Some of these results are doubtful; see the notes after them.", "values": {"mean_surface_energy_J_per_m2": null, "ionisation_energy_eV": null, "electron_affinity_eV": null}, "structure": {"cell": {"a": 4.952, "b": 5.652, "c": 6.181, "alpha": 85.5, "beta": 68.24, "gamma": 70.65}, "sites": [["Ru", "1a", 0, 0, 0], ["Si", "1a", 0.2375, 0.3455, 0.4333], ["Si", "1a", 0.3599, 0.5967, 0.8812], ["Si", "1a", 0.6713, 0.777, 0.2267], ["Si", "1a", 0.845, 0.974, 0.6902], ["P", "1a", 0.1609, 0.0181, 0.3199], ["P", "1a", 0.3425, 0.2297, 0.7592], ["P", "1a", 0.6209, 0.4132, 0.1237], ["P", "1a", 0.7677, 0.6447, 0.5643]], "relaxed_in": "r²SCAN", "starting_structure": "a calculated one from the Materials Project", "slab": {"atoms": 54, "thickness_A": 17.6, "surface_cell": {"a": 6.16, "b": 8.7, "gamma": 74.8}}}, "ground_state": {"method": "r²SCAN", "program": "dft", "energy_above_hull_meV_per_atom": 0, "magnetic_order": "none"}, "notes_on_the_results": {"notes": ["As cut, the slab has an electric field inside, from a polar cut or from charge that passes between its sides, and it wasn't relaxed. Another termination of this face needn't have one. Such a field tilts a slab's levels, and makes its energy depend on its thickness. So its figures are unreliable, and none is given as a value."], "on_the_method": {"known_error": "None applies, since it gives no value."}}, "run_times": {"this_property": ["The learned potential PET-OMat, first guess at the structure, which DFT may not use (9 atoms): 14 s on 4 vCPUs (AMD EPYC).", "The learned potential PET-OMat, screening and relaxations of candidate slabs, 6 runs (at most 128 atoms): from 60 s (1 face) to 5.1 min (16 faces) on 16 vCPUs (AMD EPYC), summing to 11 min.", "r²SCAN single point, 45 runs: from 7 s (18 atoms, 60 k-points) to 4.2 min (90 atoms, 50 k-points, cell with vacuum) on 16 vCPUs (AMD EPYC), summing to 61 min.", "r²SCAN single point, 10 runs: from 10 s (9 atoms, 108 k-points) to 19 s (18 atoms, 48 k-points) on 4 vCPUs (AMD EPYC), summing to 2.3 min.", "r²SCAN relaxation in a fixed cell, 9 runs (cell with vacuum): from 18 s (27 atoms, 9 k-points, 10 steps) to 3.2 min (90 atoms, 21 k-points, 9 steps) on 16 vCPUs (AMD EPYC), summing to 13 min.", "HSE06 single point with band energies (9 atoms, 75 k-points, bands at 9 k-points): 15 s on 16 vCPUs (AMD EPYC).", "r²SCAN single point with band energies, 2 runs (9 atoms, bands at 1 k-point): 7 s (60 k-points) and 8 s (75 k-points) on 4 vCPUs (AMD EPYC).", "r²SCAN single point with band energies (90 atoms, 50 k-points, bands at 22 k-points, cell with vacuum): 5.4 min on 16 vCPUs (AMD EPYC).", "HSE06 single point, 3 runs (cell with vacuum): from 9.2 min (27 atoms, 16 k-points) to 35 min (54 atoms, 8 k-points) on 16 vCPUs (AMD EPYC), summing to 70 min.", "Together these used 43 vCPU-hours.", "These runs were for 12 cuts of its faces together."]}}